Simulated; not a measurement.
{"formula": "CrCuGa2", "space_group": "P4/mmm", "property": "relaxed structure and formation energy", "method": {"name": "r²SCAN", "program": "dft", "known_error": "On magnetic metals in our tests, it missed measured formation enthalpies by 0.08 eV per atom and volumes by 2% on average. Its competing phases and elements may have used any of our builds. Put on one zero, their energies agreed within 0.13 meV per atom in nine of ten, but about one magnetic run in fifty ended in another state."}, "notes": ["A learned potential took the relaxation's first steps, and DFT finished it. No distortion of lower symmetry was looked for, except any that an order of spins or orbitals brings, so the crystal may be unstable against one.", "The hull is built from a list of measured and predicted phases of these elements, in the same method. Most of those were relaxed by a learned potential and then loosely by DFT, which in a few left the potential's cell as it was.", "In our tests the cohesive energies of 22 transition metals missed by 0.4 eV per atom on average, and a compound carries its elements' errors in proportion.", "The states at the Fermi level are averaged over about 0.1 eV.", "The formation energy is relative to antiferromagnetic bcc Cr, fcc Cu and α-Ga.", "Our list of phases has no other structure of this formula, so none was compared.", "r²SCAN puts the magnetic metals Cr, Fe and Co too low in energy beside many of their compounds, so one that has been made can seem unstable, most of all where that element is among its competing phases. In our tests, the formation energies of CoSb, Co₂P, Zr₂Co, HfCo₂, FeGe, FeSi and Cr₃Si lay about 0.1 to 0.2 eV per atom above measured ones, but those of Pt's alloys with Cr or Fe (CrPt₃, FePt, FePt₃ and Fe₃Pt) lay about as far below.", "r²SCAN can give a metal moments that are too large, or that the real one lacks, and can choose the wrong order."], "caution": "Some of these results are doubtful; see the notes after them.", "values": {"formation_energy_eV_per_atom": -0.072, "energy_above_hull_meV_per_atom": 49, "cohesive_energy_eV_per_atom": 3.34, "band_gap_eV": 0.0, "states_at_fermi_level_per_eV_per_atom": 0.33, "unenhanced_sommerfeld_coefficient_mJ_per_K2_per_mol_of_atoms": 0.79, "density_g_per_cm3": 7.69, "volume_Å3_per_atom": 13.77, "magnetic_order": "antiferromagnetic", "kind_of_order_is_decided_in_this_method": true, "net_moment_μB_per_formula_unit": 0.0, "dimensions_of_bonding": 3, "is_polar": false, "nearest_neighbours_Å": {"Cr–Ga": 2.67, "Cu–Ga": 2.67}, "neighbours": {"Cr": "8 Ga at 2.67 Å and 4 Cu at 2.73 Å [cuboctahedron]", "Cu": "8 Ga at 2.67 Å and 4 Cr at 2.73 Å [cuboctahedron]", "Ga": "4 Cr at 2.67 Å, 4 Cu at 2.67 Å and 4 Ga at 2.73 Å [cuboctahedron]"}, "shortest_distances_of_other_pairs_Å": {"Cr–Cr": 3.7, "Cu–Cu": 3.7}, "lowest_mixture_of_other_formulas": [{"formula": "CrGa", "space_group": "P4/mmm", "share_of_atoms": 0.5, "formation_energy_eV_per_atom": -0.126, "structure_is_by_analogy": true}, {"formula": "CuGa", "space_group": "C2/m", "share_of_atoms": 0.5, "formation_energy_eV_per_atom": -0.116, "structure_is_from": "our own calculations"}], "energy_above_that_mixture_meV_per_atom": 49}, "structure": {"cell": {"a": 3.859, "c": 3.699}, "sites": [["Cr", "1a", 0, 0, 0], ["Cu", "1c", 0.5, 0.5, 0], ["Ga", "2e", 0, 0.5, 0.5]], "relaxed_in": "r²SCAN", "before_relaxation": {"source": "a calculated one from the Alexandria database", "space_group": "P4/mmm", "cell": {"a": 3.875, "c": 3.651}, "sites": [["Cr", "1a", 0, 0, 0], ["Cu", "1c", 0.5, 0.5, 0], ["Ga", "2e", 0, 0.5, 0.5]]}}, "notes_on_the_results": {"notes": ["In its magnetic order, a distortion strains the crystal by up to 0.3%, which is averaged out in the structure that is given."]}, "run_times": {"relaxation_and_ground_state": ["The learned potential PET-OMat, first guess at the structure, which DFT may not use (4 atoms): 7 s on 4 vCPUs (AMD EPYC).", "r²SCAN single point, 11 runs: from 7 s (4 atoms, 784 k-points, light settings) to 34 s (8 atoms, 432 k-points, spin-polarised, light settings) on 4 vCPUs (Intel Xeon), summing to 3.3 min.", "r²SCAN single point, 2 runs (8 atoms, 2,000 k-points, spin-polarised): 9 to 18 s each on 16 vCPUs (AMD EPYC).", "r²SCAN relaxation (4 atoms, 686 k-points, spin-polarised, 6 steps): 23 s on 4 vCPUs (Intel Xeon).", "r²SCAN relaxation, 3 runs (spin-polarised): from 15 s (8 atoms, 384 k-points, 6 steps) to 24 s (4 atoms, 3,744 k-points, 6 steps) on 16 vCPUs (Intel Xeon), summing to 62 s.", "r²SCAN single point with band energies (8 atoms, 2,000 k-points, bands at 283 k-points, spin-polarised): 34 s on 16 vCPUs (AMD EPYC).", "Together these used 48 vCPU-minutes."]}}